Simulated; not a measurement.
{"series": "Core levels after adsorption of oxidants on bare β-Si₃N₄(0001)", "what_changes": "the oxidant", "about": "These values are gathered from the members' own records, and the series may have further members that aren't given here. A pair of members is compared in the methods that have both. The methods disagree on it if two put it in opposite orders, each by more than any stated margin, and it's otherwise too close to tell if one is within that margin. Signs are counted likewise. A percentage is null where the mean size is within the margin. Agreement between methods doesn't show that they're right.", "quantities": [{"quantity": "O 1s binding energy from the clean face's vacuum level, in eV", "methods_and_checks": ["Plane-wave PAW DFT in VASP 6.6.1, as the difference of total energies with and without a core hole, corrected on a surface for the hole's periodic images. Each functional takes the same structure, which r²SCAN+rVV10 in our DFT code relaxed, mostly from a learned potential's proposal. Each element's binding energies are tied to one measured line, so the functionals' agreement on their size shows little, and it's their changes between members that test them. The runs have a frozen core, and on our test molecules r²SCAN's 2p shifts of Al, Si, P and S were on average 6 to 7% larger than all-electron PySCF's, by up to 0.6 eV, and some metals' were off by as large a share or more. A small shift whose initial- and final-state parts nearly cancel can be off by a larger one. A member with unlike atoms of an element gives the sort that its note names. Unless the quantity names an element, that atom can be of another element from one member to the next, as the one that binds comes first. Outside metals each face has its own zero, its vacuum level, so a change of binding energy between faces includes that of their potentials, and spectra wouldn't show it as it stands. Members can differ in their site and coverage, and their own records have the known errors."], "members": [{"member": "H2O2", "note": "1s of O in H2O2, bonded to H and O, and to Si of the surface; its own record has a doubt; its sort is unchecked against measurements. Its energy was slow to settle, probably as electrons drifted into a level that the hole pulls down, so every functional's value may include some or all of that transfer.", "HSE06": 541.31, "PBEsol": 541.15}, {"member": "O2", "note": "1s of O in O2, bonded to O, and to N of the surface; its own record has a doubt; its sort is unchecked against measurements. Its energy was slow to settle, probably as electrons drifted into a level that the hole pulls down, so every functional's value may include some or all of that transfer.", "HSE06": 539.84, "PBEsol": 539.65}, {"member": "N2O", "note": "1s of O in N2O, bonded to N, and to Si of the surface; its own record has a doubt; its sort is unchecked against measurements. Its energy was slow to settle, probably as electrons drifted into a level that the hole pulls down, so every functional's value may include some or all of that transfer.", "r²SCAN": 538.71, "HSE06": 538.77, "PBEsol": 538.81}, {"member": "CO2", "note": "1s of O in CO2, bonded to C, and to Si of the surface; its sort is unchecked against measurements", "r²SCAN": 539.03, "HSE06": 539.07, "PBEsol": 539.03}]}, {"quantity": "shift of the named atom's line from the free molecule's, in eV", "methods_and_checks": ["Plane-wave PAW DFT in VASP 6.6.1, as the difference of total energies with and without a core hole, corrected on a surface for the hole's periodic images. Each functional takes the same structure, which r²SCAN+rVV10 in our DFT code relaxed, mostly from a learned potential's proposal. Each element's binding energies are tied to one measured line, so the functionals' agreement on their size shows little, and it's their changes between members that test them. The runs have a frozen core, and on our test molecules r²SCAN's 2p shifts of Al, Si, P and S were on average 6 to 7% larger than all-electron PySCF's, by up to 0.6 eV, and some metals' were off by as large a share or more. A small shift whose initial- and final-state parts nearly cancel can be off by a larger one. A member with unlike atoms of an element gives the sort that its note names. Unless the quantity names an element, that atom can be of another element from one member to the next, as the one that binds comes first. Outside metals each face has its own zero, its vacuum level, so a change of binding energy between faces includes that of their potentials, and spectra wouldn't show it as it stands. Members can differ in their site and coverage, and their own records have the known errors."], "members": [{"member": "H2O2", "note": "1s of O in H2O2, bonded to H and O, and to Si of the surface; counted from free H2O2's O bonded to H and O; its own record has a doubt; its sort is unchecked against measurements. Its energy was slow to settle, probably as electrons drifted into a level that the hole pulls down, so every functional's value may include some or all of that transfer.", "HSE06": 0.42, "PBEsol": 0.18}, {"member": "N2O", "note": "1s of O in N2O, bonded to N, and to Si of the surface; counted from free N2O's O bonded to N; its own record has a doubt; its sort is unchecked against measurements. Its energy was slow to settle, probably as electrons drifted into a level that the hole pulls down, so every functional's value may include some or all of that transfer.", "r²SCAN": -3.09, "HSE06": -2.91, "PBEsol": -3.01}, {"member": "CO2", "note": "1s of O in CO2, bonded to C, and to Si of the surface; counted from free CO2's O bonded to C; its sort is unchecked against measurements", "r²SCAN": -2.41, "HSE06": -2.35, "PBEsol": -2.4}]}, {"quantity": "shift from the substrate's own line, of a surface atom that the species has changed, in eV", "methods_and_checks": ["Plane-wave PAW DFT in VASP 6.6.1, as the difference of total energies with and without a core hole, corrected on a surface for the hole's periodic images. Each functional takes the same structure, which r²SCAN+rVV10 in our DFT code relaxed, mostly from a learned potential's proposal. Each element's binding energies are tied to one measured line, so the functionals' agreement on their size shows little, and it's their changes between members that test them. The runs have a frozen core, and on our test molecules r²SCAN's 2p shifts of Al, Si, P and S were on average 6 to 7% larger than all-electron PySCF's, by up to 0.6 eV, and some metals' were off by as large a share or more. A small shift whose initial- and final-state parts nearly cancel can be off by a larger one. A member with unlike atoms of an element gives the sort that its note names. Unless the quantity names an element, that atom can be of another element from one member to the next, as the one that binds comes first. Outside metals each face has its own zero, its vacuum level, so a change of binding energy between faces includes that of their potentials, and spectra wouldn't show it as it stands. Members can differ in their site and coverage, and their own records have the known errors."], "members": [{"member": "H2O2", "note": "2p3/2 of surface Si bonded to 3 N, and to O of the species; its sort is unchecked against measurements", "r²SCAN": 0.51, "HSE06": 0.55, "PBEsol": 0.49}, {"member": "O2", "note": "2p3/2 of surface Si bonded to 3 N, and to O of the species; its sort is unchecked against measurements", "r²SCAN": -0.29, "HSE06": -0.25, "PBEsol": -0.28}, {"member": "N2O", "note": "2p3/2 of surface Si bonded to 3 N, and to O of the species; its sort is unchecked against measurements", "r²SCAN": 1.39, "HSE06": 1.45, "PBEsol": 1.31}, {"member": "CO2", "note": "2p3/2 of surface Si bonded to 3 N, and to O of the species; the mean of 1 at 0.51 and 1 at 1.83 in r²SCAN; its sort is unchecked against measurements", "r²SCAN": 1.17, "HSE06": 1.23, "PBEsol": 1.1}], "agreement": {"margin": 0.1, "all methods": {"on_each_member's_sign": {"agree": 4, "disagree": 0}, "on_each_pair's_order": {"agree": 6, "disagree": 0}}, "HSE06 against r²SCAN": {"on_each_member's_sign": {"agree": 4, "disagree": 0}, "on_each_pair's_order": {"agree": 6, "disagree": 0}, "mean_difference": 0.05, "mean_absolute_difference_as_percent_of_the_mean_size": 6.0, "mean_absolute_difference_in_changes_between_members_as_percent_of_their_mean_size": 1.4}, "PBEsol against r²SCAN": {"on_each_member's_sign": {"agree": 4, "disagree": 0}, "on_each_pair's_order": {"agree": 6, "disagree": 0}, "mean_difference": -0.04, "mean_absolute_difference_as_percent_of_the_mean_size": 5.4, "mean_absolute_difference_in_changes_between_members_as_percent_of_their_mean_size": 5.6}}}]}